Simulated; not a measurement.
{"formula": "CaAl2Ge2", "space_group": "P-3m1", "property": "Seebeck coefficient against doping and temperature", "of": {"carriers": "holes"}, "method": {"name": "Boltzmann equation at a constant relaxation time, on HSE06's bands with spin–orbit coupling, as our own script fitted them to its levels and r²SCAN's", "program": "The DFT code and BoltzTraP2 26.3.1", "known_error": "In our tests on five undoped semimetals at 300 K, it had the wrong sign in two, and missed the measured coefficients by 8 to 79 μV/K, while it gave another, Fe₂VAl, a false gap of about 1 eV. In later tests with the DFT code on ScAs and WSi₂, whose bands overlap by over 1 eV, it had the right signs, and missed their small coefficients by up to 7 μV/K. Our only test on a doped crystal whose bands overlap by over 0.1 eV in r²SCAN was Cu₃SbSe₄, which is really a semiconductor, and there it missed measured coefficients by up to 370 μV/K."}, "notes": ["BoltzTraP2 interpolated the bands from 459 k-points that symmetry leaves distinct, and misses further points near the edges by about 1 meV.", "Each mass is that of one parabolic band with as many holes and the same conductivity or Seebeck coefficient. Those are of the holes alone, and count the undoped crystal's own among them.", "The values without an axis are for grains of all orientations side by side.", "While one sign of carrier conducts, the coefficient depends on how the relaxation time changes with energy, and not on its length. The second set of values has scattering in proportion to the density of states, which in doped crystals missed measurements by more, nearly always falling short, and sometimes had the wrong sign. Among undoped semimetals it had the measured sign in CoSi, NbP, NbAs, TaAs and ScAs, but on r²SCAN's bands not in Fe₂VAl.", "Doping only moves the Fermi level in the static crystal's bands, which is crude at 10²¹ per cm³. Phonon drag and polarons are left out, and whether the crystal can be so doped or so heated isn't calculated."], "caution": "Some of these results are doubtful; see the notes after them.", "structure": {"cell": {"a": 4.17, "c": 7.148}, "sites": [["Ca", "1a", 0, 0, 0], ["Al", "2d", "1/3", "2/3", 0.3722], ["Ge", "2d", "1/3", "2/3", 0.7386]], "relaxed_in": "r²SCAN", "starting_structure": "a measured one from the Crystallography Open Database"}, "values": {"net_doping_per_cm3": [1e+18, 1e+19, 1e+20, 1e+21], "seebeck_coefficient_microvolt_per_K": {"300 K": [-64, -57, 41, 25], "600 K": [-73, -67, 13, 49], "900 K": [-75, -70, -14, 70]}, "seebeck_coefficient_with_scattering_by_density_of_states_microvolt_per_K": {"300 K": [-15, -7, 31, 9], "600 K": [-23, -19, 17, 18], "900 K": [-32, -29, -3, 25]}, "seebeck_coefficient_by_axis_microvolt_per_K": {"a": {"300 K": [-81, -76, 26, 26], "600 K": [-101, -96, -22, 52], "900 K": [-109, -105, -56, 74]}, "c": {"300 K": [36, 43, 76, 22], "600 K": [73, 79, 110, 44], "900 K": [89, 93, 120, 64]}}, "conductivity_over_relaxation_time_1e18_per_ohm_m_s": {"300 K": [8.7, 8.3, 8.4, 60], "600 K": [13, 13, 12, 59], "900 K": [20, 19, 18, 57]}, "conductivity_over_relaxation_time_by_axis_1e18_per_ohm_m_s": {"a": {"300 K": [11, 10, 9.0, 55], "600 K": [17, 16, 13, 55], "900 K": [24, 24, 21, 54]}, "c": {"300 K": [3.9, 4.0, 7.3, 69], "600 K": [6.5, 6.6, 9.6, 67], "900 K": [10, 10, 13, 64]}}, "undoped_seebeck_coefficient_microvolt_per_K": {"300 K": -65, "600 K": -74, "900 K": -75}, "undoped_seebeck_coefficient_with_scattering_by_density_of_states_microvolt_per_K": {"300 K": -16, "600 K": -23, "900 K": -32}, "undoped_seebeck_coefficient_by_axis_microvolt_per_K": {"a": {"300 K": -82, "600 K": -102, "900 K": -109}, "c": {"300 K": 35, "600 K": 72, "900 K": 89}}, "undoped_conductivity_over_relaxation_time_1e18_per_ohm_m_s": {"300 K": 8.7, "600 K": 13, "900 K": 20}, "undoped_conductivity_over_relaxation_time_by_axis_1e18_per_ohm_m_s": {"a": {"300 K": 11, "600 K": 17, "900 K": 25}, "c": {"300 K": 3.9, "600 K": 6.4, "900 K": 10}}, "undoped_carriers_of_each_sign_per_cm3": {"300 K": 4.3e+19, "600 K": 6.9e+19, "900 K": 1.1e+20}, "fermi_level_below_the_valence_band_top_eV": {"300 K": [0.14, 0.15, 0.21, 0.57], "600 K": [0.15, 0.16, 0.21, 0.56], "900 K": [0.16, 0.17, 0.21, 0.55]}, "conductivity_mass_in_electron_masses": {"300 K": [0.35, 0.35, 0.38, 0.47], "600 K": [0.38, 0.38, 0.4, 0.48], "900 K": [0.41, 0.41, 0.42, 0.49]}, "seebeck_mass_in_electron_masses": {"300 K": [0.42, 0.43, 0.53, 0.82], "600 K": [0.51, 0.52, 0.57, 0.82], "900 K": [0.6, 0.61, 0.64, 0.82]}, "highest_power_factor_over_relaxation_time_1e10_W_per_m_K2_s": {"300 K": 4.8, "600 K": 16, "900 K": 29}, "doping_at_that_power_factor_per_cm3": {"300 K": 6e+20, "600 K": 6e+20, "900 K": 8e+20}, "seebeck_coefficient_at_that_power_factor_microvolt_per_K": {"300 K": 37, "600 K": 65, "900 K": 77}, "overlap_of_these_bands_eV": 0.18}, "ground_state": {"method": "r²SCAN", "program": "dft", "energy_above_hull_meV_per_atom": 0, "magnetic_order": "none"}, "notes_on_the_results": {"notes": ["The bands are r²SCAN's, corrected by a fit to HSE06's own levels at 60 k-points. Near the edges the fit misses a point that is left out of it by about 6 meV, on average.", "The bands have an overlap of 0.18 eV, against an overlap of 0.25 eV in r²SCAN with spin–orbit coupling. A narrow gap or an overlap can change much with the method, and these results with it.", "Within 0.3 eV of their top, the valence bands have maxima at Γ (one valley) and at Γ (one valley, 0.14 eV lower).", "If the real crystal has a gap, even HSE06 may leave it too narrow or closed, since the structure was relaxed without one, which can move the bonds that set it.", "The undoped crystal's own electrons and holes change the coefficient by 10 μV/K or more up to 10²⁰ per cm³ at 300 K, up to 10²⁰ at 600 K and up to 10²⁰ at 900 K, and the second set's often at heavier doping and lower temperature too. Those values, of which some even have their sign reversed, hang on the overlap, and on giving electrons and holes the same relaxation time.", "The undoped values hang on the overlap, and the coefficient above all on the assumption that electrons and holes have the same relaxation time.", "The highest power factor is sought among the dopings of 10¹⁷ to 10²¹ per cm³ that give the coefficient the carriers' own sign, and leave the Fermi level within 0.5 eV of the overlap. At 300, 600 and 900 K its coefficient is under 100 μV/K in size, so the carriers' own conduction of heat would leave a poor thermoelectric.", "The remaining notes are on the crystal's structure and ground state.", "The ground state's bands, in r²SCAN, touch or overlap only slightly, and that functional can close a real gap."]}, "run_times": {"this_property": ["r²SCAN+SOC single point with band energies, 7 runs (5 atoms, 576 k-points): from 8 s (bands at 12 k-points) to 21 s (bands at 32 k-points) on 16 vCPUs (AMD EPYC), summing to 97 s.", "Gaussian-process model of a hybrid's correction to the bands, 3 runs: 1 to 2 s each on 4 vCPUs (AMD EPYC), summing to 4 s.", "HSE06+SOC single point with band energies, 2 runs (5 atoms, 75 k-points, light settings): 4.9 min (bands at 28 k-points) and 5.9 min (bands at 20 k-points) on 16 vCPUs (AMD EPYC).", "BoltzTraP2, band interpolation and Boltzmann transport (5 atoms, 5 bands, 459 irreducible k-points): 49 s on 4 vCPUs (AMD EPYC).", "BoltzTraP2, band interpolation and search for valleys (5 atoms, 5 bands, 459 irreducible k-points): 41 s on 4 vCPUs (AMD EPYC).", "Together these used 3.4 vCPU-hours."]}}